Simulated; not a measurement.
{"formula": "C12H14N4O6", "space_group": "P-1", "property": "refractive index and optical absorption", "method": {"name": "r²SCAN+rVV10 by independent particles, moved to HSE06's gap, without excitons, local fields, phonons or spin–orbit coupling", "program": "dft", "known_error": "In our tests on three crystals of molecules or rare-gas atoms the refractive index was 6 to 9% too high, partly because their relaxed cells are denser than the measured ones."}, "notes": ["Local fields, which are strong in a molecule or a molecular ion, would lower the index most along its bonds, and can halve the birefringence, though they hardly changed a carbonate's.", "The onsets rest on HSE06's gap, which is too narrow in such crystals, and leave out excitons, which lower a real edge and so take back much of that error, or reverse it. In our two tests, that gap lay 0.3 and 0.4 eV above the measured edge of absorption.", "Coordinates of k are in the reciprocal axes of the conventional cell.", "The remaining notes are on the crystal's structure and ground state.", "In a crystal of molecules, the gap in r²SCAN+rVV10 was typically 35 to 45% narrower than by G₀W₀ in our tests."], "caution": "Some of these results are doubtful; see the notes after them.", "values": {"refractive_index_at_long_wavelengths": 1.7, "electronic_permittivity": 2.88, "refractive_index_at_589_nm": 1.73, "refractive_index_at_589_nm_by_polarisation": {"at 31° from b": 1.57, "at 50° from a": 1.76, "at 28° from c": 1.85}, "birefringence_at_long_wavelengths": 0.25, "birefringence_at_589_nm": 0.281, "abbe_number": 25, "onset_of_direct_absorption_at_1_per_μm_eV": 4.26, "onset_above_band_gap_eV": 0.63, "onset_of_direct_absorption_at_10_per_μm_eV": 4.32, "direct_absorption_at_589_nm_per_μm": 0, "efficiency_of_an_ideal_solar_cell_0.5_μm_thick_by_direct_absorption_percent": 0.1}, "structure": {"cell": {"a": 7.616, "b": 7.906, "c": 11.952, "alpha": 78.5, "beta": 77.62, "gamma": 70.61}, "sites": [["C", "2i", 0.0212, 0.3926, 0.3031], ["C", "2i", 0.0261, 0.7366, 0.492], ["C", "2i", 0.0776, 0.2608, 0.3984], ["C", "2i", 0.1335, 0.7287, 0.9373], ["C", "2i", 0.1421, 0.8307, 0.8182], ["C", "2i", 0.2152, 0.0299, 0.516], ["C", "2i", 0.2184, 0.3244, 0.7521], ["C", "2i", 0.2297, 0.7289, 0.0181], ["C", "2i", 0.2531, 0.4628, 0.5524], ["C", "2i", 0.2945, 0.6063, 0.3491], ["C", "2i", 0.3457, 0.8492, 0.0055], ["C", "2i", 0.3861, 0.0532, 0.313], ["H", "2i", 0.017, 0.0359, 0.7184], ["H", "2i", 0.0485, 0.6375, 0.9522], ["H", "2i", 0.1156, 0.3409, 0.8306], ["H", "2i", 0.1985, 0.6301, 0.2881], ["H", "2i", 0.2253, 0.6353, 0.0975], ["H", "2i", 0.2389, 0.1944, 0.7261], ["H", "2i", 0.3171, 0.9068, 0.5473], ["H", "2i", 0.3307, 0.0317, 0.2421], ["H", "2i", 0.3511, 0.3322, 0.7674], ["H", "2i", 0.359, 0.7147, 0.3306], ["H", "2i", 0.4039, 0.4773, 0.3421], ["H", "2i", 0.4563, 0.1572, 0.2823], ["H", "2i", 0.4841, 0.9284, 0.3475], ["H", "2i", 0.4762, 0.1038, 0.9217], ["O", "2i", 0.0007, 0.9796, 0.8036], ["O", "2i", 0.1024, 0.3951, 0.2024], ["O", "2i", 0.2662, 0.7684, 0.7408], ["O", "2i", 0.3495, 0.9738, 0.9252], ["O", "2i", 0.3962, 0.3364, 0.5333], ["O", "2i", 0.4464, 0.8105, 0.0894], ["N", "2i", 0.0583, 0.1196, 0.5815], ["N", "2i", 0.1448, 0.4704, 0.6626], ["N", "2i", 0.1895, 0.6025, 0.4663], ["N", "2i", 0.232, 0.1095, 0.4061]], "relaxed_in": "r²SCAN+rVV10", "starting_structure": "a measured one from the Crystallography Open Database"}, "ground_state": {"method": "r²SCAN+rVV10", "program": "dft", "energy_above_hull_meV_per_atom": 200, "magnetic_order": "none"}, "notes_on_the_results": {"notes": ["Every transition is moved up by 0.85 eV, which makes the least direct gap 3.76 eV, as in HSE06. The band gap in HSE06 is 3.63 eV, and without phonons nothing is absorbed between the two.", "The transition across r²SCAN+rVV10's least direct gap, at a point near k = (0.47, 0.17, 0.25), is forbidden or nearly so: its Kane energy 2|p|²/m is under 0.01 eV. The first transition at that point whose mean Kane energy is 1 eV or more lies 1.19 eV higher.", "Direct absorption that is under 1 per μm, but can still matter in a thick piece, begins at the least direct gap of 3.76 eV.", "Some polarisation reaches 1 per μm at 3.88 eV, but from 3.91 to 4.24 eV none does, and only at 5.00 eV do they all. The first polarisation lies nearly perpendicular to the ab plane and the last at 53° from a, 85° apart. In between, the strongest absorption falls back to 0.12 per μm, at 4.21 eV.", "Up to 11 eV, the mean ε₂, smoothed by 0.1 eV, has 5 peaks, of which the lowest in energy and the most prominent are 1.9 at 4.9 eV, 3.1 at 5.8 eV, 2.0 at 8.0 eV and 1.1 at 9.0 eV.", "A weaker band lies below the main absorption, and the onset at 1 per μm may be either's.", "The remaining notes are on the crystal's structure and ground state.", "Its volume ends 7% smaller than in the measured structure from which it began. The calculation leaves out thermal and zero-point expansion."]}, "run_times": {"this_property": ["HSE06 single point with band energies (72 atoms, 18 k-points, bands at 7 k-points): 48 s on 32 vCPUs (Intel Xeon).", "r²SCAN+rVV10 single point with independent-particle optics (72 atoms, 32 k-points, 283 bands, k·p interpolation between the k-points): 83 s on 16 vCPUs (Intel Xeon).", "r²SCAN+rVV10 single point with independent-particle optics (72 atoms, 32 k-points, 1 k-point for the optics, 98 empty bands): 34 s on 16 vCPUs (Intel Xeon).", "Together these used 57 vCPU-minutes."]}}